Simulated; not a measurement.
{"formula": "InCrTeO6", "space_group": "P-31c", "property": "effective masses", "method": {"name": "r²SCAN+U without spin–orbit coupling or phonons, as the bare bands' conductivity masses, averaged over each edge's carriers at 300 K", "program": "The DFT code and BoltzTraP2 26.3.1"}, "notes": ["A carrier's mass is the harmonic mean over directions.", "The distance to the next band is the least at one k-point, among the states within 0.1 eV of the edge.", "The masses are averaged over magnetic domains.", "The moments are held in their order, which a real crystal may have lost at 300 K. Another order, even of nearly the same energy, can halve or double a heavy mass.", "These masses can depend strongly on the U, and with the same U two codes differed by a quarter in one of our tests. Real carriers in such a crystal may hop as small polarons, which are left out.", "The remaining notes are on the crystal's structure and ground state.", "In our tests on oxides, the gap in r²SCAN with a U missed measured ones by 0.5 eV on average, and was about as often too wide as too narrow.", "r²SCAN+U can choose the wrong magnetic order, or give one to a crystal that really has none."], "caution": "Some of these results are doubtful; see the notes after them.", "structure": {"cell": {"a": 5.097, "c": 9.161}, "sites": [["In", "2b", 0, 0, 0], ["Cr", "2c", "1/3", "2/3", 0.25], ["Te", "2d", "2/3", "1/3", 0.25], ["O", "12i", 0.0077, 0.3594, 0.6351]], "relaxed_in": "r²SCAN+U (U = 1 eV on Cr)", "starting_structure": "a calculated one from the Open Quantum Materials Database"}, "values": {"electron_mass_mₑ": 0.37, "electron_density_of_states_mass_mₑ": 0.36, "effective_density_of_conduction_states_at_300_K_per_cm3": 5.5e+18, "distance_to_the_next_conduction_band_of_its_spin_eV": 1.42, "hole_mass_mₑ": 3.7, "hole_masses_by_direction_mₑ": {"in the ab plane": 3.5, "along c": 4.0}, "hole_density_of_states_mass_mₑ": 5.0, "effective_density_of_valence_states_at_300_K_per_cm3": 2.8e+20, "distance_to_the_next_valence_band_of_its_spin_eV": 0.01}, "ground_state": {"method": "r²SCAN+U", "program": "dft", "energy_above_hull_meV_per_atom": 13, "magnetic_order": "antiferromagnetic"}, "notes_on_the_results": {"notes": ["The gap of these bands, 1.77 eV, is well under HSE06's, 2.96, but HSE06 can overstate the gaps of such compounds, so either may be the nearer.", "The magnetic cell is twice as large as the crystal's primitive cell. That folds the bands, so the next band can be the same one, brought from another wavevector."], "on_the_method": {"known_error": "We have no test on magnets or on bands as narrow as its holes', whose masses depend strongly on the functional and the U, and whose real carriers often hop as small polarons."}}, "run_times": {"this_property": ["r²SCAN+U single point with band energies, 6 runs (36 atoms, 128 k-points, spin-polarised): from 48 s (bands at 46 k-points) to 2.3 min (bands at 320 k-points) on 16 vCPUs (AMD EPYC), summing to 9.6 min.", "BoltzTraP2, band interpolation and Boltzmann transport (36 atoms, 14 bands, 421 irreducible k-points): 18 s on 4 vCPUs (Intel Xeon).", "Together these used 2.6 vCPU-hours."]}}